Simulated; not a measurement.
{"formula": "Ba3SnS5", "space_group": "I4/mcm", "property": "large polarons", "method": {"name": "r²SCAN+rVV10, by Fröhlich's model and Feynman's solution of it, from the band masses, the Born charges and the vibrations at Γ, with the response to a field in r²SCAN", "program": "dft", "known_error": "In our tests on six simple semiconductors and halides, the electrons' coupling lay within 20% of the value that follows from measurements in five (listed by Devreese, arXiv:cond-mat/0004497) and was half of it in CuCl (whose measured phonon we took from memory), and holes, edges of d or f bands and compounds of Pb, Bi or Po weren't tested."}, "notes": ["The values leave out spin–orbit coupling.", "The remaining notes are on the crystal's structure and ground state.", "The gap in r²SCAN+rVV10 is typically 20 to 30% too narrow, by our tests."], "caution": "Some of these results are doubtful; see the notes after them.", "values": {"electron_frohlich_coupling": null, "electron_polaron_binding_meV": null, "electron_polaron_mass_m_e": null, "hole_frohlich_coupling": null, "hole_polaron_binding_meV": null, "hole_polaron_mass_m_e": null, "mean_longitudinal_polar_phonon_meV": null}, "structure": {"cell": {"a": 8.392, "c": 14.447}, "sites": [["Ba", "4a", 0, 0, 0.25], ["Ba", "8h", 0.1612, 0.6612, 0], ["Sn", "4b", 0, 0.5, 0.25], ["S", "4c", 0, 0, 0], ["S", "16l", 0.1548, 0.6548, 0.3527]], "relaxed_in": "r²SCAN+rVV10", "starting_structure": "a calculated one from the Materials Project"}, "ground_state": {"method": "r²SCAN+rVV10", "program": "dft", "energy_above_hull_meV_per_atom": 22, "magnetic_order": "none"}, "notes_on_the_results": {"notes": ["A vibration at Γ is imaginary, at 30i cm⁻¹, so the crystal would distort. That vibration's kinetic energy is 68% Ba and 28% S. The model can't be solved with that vibration. ε∞, which doesn't depend on the vibrations, is 5.14."]}, "run_times": {"this_property": ["r²SCAN+rVV10 finite-difference Γ-point phonons with their ground state (18 atoms, 32 k-points): 83 s on 16 vCPUs (Intel Xeon).", "r²SCAN DFPT permittivity and Born charges with their ground state (18 atoms, 32 k-points, further k-points of its own for the field's response): 29 s on 16 vCPUs (AMD EPYC).", "r²SCAN+rVV10 single point with band energies, 2 runs (18 atoms, 16 k-points): 12 s (bands at 17 k-points) and 24 s (bands at 49 k-points) on 16 vCPUs (Intel Xeon).", "r²SCAN+rVV10 single point with band energies, 2 runs (18 atoms, 16 k-points, bands at 14 k-points): 27 to 33 s each on 4 vCPUs (Intel Xeon).", "Together these used 43 vCPU-minutes."]}}